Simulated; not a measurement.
{"formula": "Pb2Mo(PO4)(P2O7)", "space_group": "P2_1/c", "property": "orbital make-up of the electronic states", "method": {"name": "r²SCAN+U (U = 2.7 eV on Mo), with Löwdin's projections of the states", "program": "our DFT code", "known_error": "In our tests on eleven compounds of Cr to Ni, VASP's U, which acts on other orbitals than our DFT code's, gave the d states 1 to 9 points more of the valence edge, in one made the lowest empty state another band's, and moved the d states' centre up by up to 0.4 eV and the anion's p down by up to 0.6 in the five where those were compared, while another choice of orbitals often changes a share by 10 to 60% of itself."}, "notes": ["Our DFT code projects the states on free atoms' orbitals, made orthogonal by Löwdin's method, and our own script averages over energy, so counts and shares are approximate.", "A shell's centre is the mean energy of the middle 80% of its filled states, over all its element's atoms, and its marks are the means around their 10% and 90% points. Its count includes its share of the bonds, so a formally empty shell has one too.", "What a shell has below the lowest energy that is counted, as in the 2s bands of N, O and F, is left out, so its count can be short.", "Energies are from the valence-band top, and states are counted down to −12 eV, or −17 for Pb 6s. A shell may have gaps between its marks, so its centre is a mean and needn't be a level. Weight in a distant band can pull a mark far out, and the centre too.", "The U lowers the filled states of the shell that it acts on and raises the empty ones, so these figures depend on its size.", "The shares of the highest filled and the lowest empty state are means over any states that are degenerate with them. Those within 0.3 eV can differ, since a flatter band nearby can outweigh that state.", "The rest of the states lies in shells that aren't named, such as most elements' outer s, or in no orbital, as between the atoms. Most metals' empty p shells aren't projected on, so their neighbours' counts and shares take in part of that weight.", "These states are calculated without spin–orbit coupling, which would split Pb 6p.", "The remaining notes are on the crystal's structure and ground state.", "The gap in r²SCAN+U may be too narrow, but a U on Mo or W can also open a gap in a crystal that is really a metal.", "r²SCAN+U can choose the wrong magnetic order, or give one to a crystal that really has none."], "caution": "The crystal's structure or ground state is in some doubt; see the notes after the results.", "values": {"filled_shells": {"Pb 6s": {"electrons_per_atom": 1.9, "centre_eV": -5.74, "lower_mark_eV": -8.5, "upper_mark_eV": -1.5}, "Pb 6p": {"electrons_per_atom": 0.8, "centre_eV": -4.46, "lower_mark_eV": -7.4, "upper_mark_eV": -2.0}, "Mo 4d": {"electrons_per_atom": 4.0, "centre_eV": -2.52, "lower_mark_eV": -6.9, "upper_mark_eV": -0.1}, "P 3p": {"electrons_per_atom": 1.1, "centre_eV": -6.25, "lower_mark_eV": -9.1, "upper_mark_eV": -3.5}, "O 2p": {"electrons_per_atom": 5.0, "centre_eV": -4.01, "lower_mark_eV": -7.6, "upper_mark_eV": -1.7}}, "shares_within_0.3_eV_of_the_valence_band_top_percent": {"Mo 4d": 55, "O 2p": 40, "P 3p": 1, "Pb 6p": 1, "Pb 6s": 1, "the rest": 3}, "shares_within_0.3_eV_of_the_conduction_band_bottom_percent": {"Pb 6p": 64, "Mo 4d": 12, "O 2p": 7, "P 3p": 2, "the rest": 14}, "shares_of_the_highest_filled_state_percent": {"Mo 4d": 52, "O 2p": 42, "Pb 6s": 1, "P 3p": 1, "the rest": 3}, "shares_of_the_lowest_empty_state_percent": {"Pb 6p": 52, "Mo 4d": 18, "O 2p": 8, "P 3p": 2, "Pb 6s": 1, "the rest": 19}}, "structure": {"cell": {"a": 6.584, "b": 7.077, "c": 20.091, "beta": 99.6}, "sites": [["Pb", "4e", 0.1697, 0.023, 0.2703], ["Pb", "4e", 0.1751, 0.1211, 0.5755], ["Mo", "4e", 0.4497, 0.6309, 0.6223], ["P", "4e", 0.0693, 0.1439, 0.9111], ["P", "4e", 0.3151, 0.6937, 0.4549], ["P", "4e", 0.3174, 0.5314, 0.2271], ["O", "4e", 0.0257, 0.1848, 0.4513], ["O", "4e", 0.13, 0.5526, 0.6256], ["O", "4e", 0.1741, 0.6715, 0.9113], ["O", "4e", 0.1797, 0.6789, 0.2522], ["O", "4e", 0.1814, 0.5057, 0.4656], ["O", "4e", 0.1869, 0.1441, 0.7037], ["O", "4e", 0.2227, 0.1809, 0.863], ["O", "4e", 0.3925, 0.7352, 0.026], ["O", "4e", 0.409, 0.6008, 0.1645], ["O", "4e", 0.4934, 0.516, 0.7194], ["O", "4e", 0.495, 0.6309, 0.4208]], "relaxed_in": "r²SCAN+U (U = 2.7 eV on Mo)", "starting_structure": "a measured one from the Crystallography Open Database"}, "ground_state": {"method": "r²SCAN+U", "program": "our DFT code", "energy_above_hull_meV_per_atom": 0, "magnetic_order": "antiferromagnetic"}, "notes_on_the_results": {"notes": ["The remaining notes are on the crystal's structure and ground state.", "The ground state's band edges weren't searched for again with spin–orbit coupling, so its gap with that may be too wide."]}, "run_times": {"this_property": ["Our DFT code, r²SCAN+U single point with density of states (68 atoms, 48 k-points, 216-point k-mesh for the density of states, spin-polarised): 23 min on 16 vCPUs (AMD EPYC)."]}}